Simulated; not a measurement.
{"material": "CuZn(110) on B₂O₃(01−11) (trigonal boria structure)", "family": "metal films on oxides and halides", "design": {"metal": "CuZn(110)", "substrate": "B2O3(01-11)"}, "interface": "CuZn(110) on B₂O₃(01−11) (trigonal boria structure)", "metal_structure": "caesium chloride", "model": "A clean film on a clean face, at 0 K. It is strained to a common cell with at least six of its atoms to a layer, and never to a smaller one or a multiple of that, even where the two lattices match, so it usually meets the face at many different sites. The work of adhesion is the work to part them, or twice the metal's surface energy if that is less. The contact angle follows from it by the Young–Dupré equation.", "method": "r²SCAN+rVV10 with PAW at 450 eV, in the DFT code. The learned potential PET-MAD searched for the face's reconstruction and the film's placing, and DFT relaxed the lowest that it found, with the ceramic's lower half held and the film's outer layers rigid. There is no dipole correction. Each material's crystal and surface energy, and an insulator's band edges, were calculated once beforehand, and aren't among this design's timed runs.", "check_against_measurements": {"summary": "The work of adhesion was compared with published wetting, mostly read at second hand (Harding 1970, Ogino 1973, Li 1992, Gladkikh 2015, and others). Nearly all is of liquid drops, whose works were divided by 0.78, the median ratio of the liquids' measured tensions to the calculated surface energies. On 46 pairs, changes were 0.73 J/m² off, against 0.84 for predicting none, but changes of substrate alone were no better than predicting none, and Fe, Co and Ni on silica came out about 1 J/m² too low. So the least change is supported only for a change of metal. A single contact angle, fitted to all pairs, does better, at 0.60. Pairs that reacted in the laboratory were left out, though some are allowed here, such as Ti on MgO. The angle was not scored, and the height and the barrier are unchecked. Three pairs that were found later, on Y₂O₃ and BaTiO₃, were missed by 0.4 to 0.6 J/m², and leave those figures nearly as they are. Only 16 of the listed crystals were compared, so the rest are unchecked, as are films of Sb, Bi and compounds.", "properties": {"work of adhesion": {"bar": "missed, with an error in a change of 0.73 J/m² where at most 0.45 was allowed, and 73% of signs right where 80% were needed", "least_change_taken_as_resolved": "0.8 J/m²"}}, "failed": {"a work of adhesion's change between two substrates": "an error in a change of 0.68 J/m², against a bar of 0.45 and 0.60 for predicting no change"}}, "known_limit": "The work to part is the strained film's, while the metal's surface energy is the unstrained one. The contact angle, the cap on the work of adhesion and any interface energy therefore mix the two, and may be biased where the strain changes the film's area by over 5%, as it does in this cell. The size of that bias wasn't calculated.", "warnings": ["The film is perfectly ordered, and none of its elements is let gather at a face. Its contact angle is only formal."], "work_of_adhesion_J_per_m2": 0.29, "work_to_part_J_per_m2": 0.29, "work_to_part_before_sides_relax_J_per_m2": 0.31, "work_to_part_by_PET_MAD_J_per_m2": 0.15, "given_back_as_sides_relax_J_per_m2": {"film": 0.01, "ceramic": 0.01}, "contact_angle_degrees": 145, "metal_surface_energy_J_per_m2": 1.61, "ceramic_surface_energy_mean_of_both_faces_J_per_m2": 0.57, "first_layer_above_highest_ceramic_atom_angstrom": 2.56, "first_layer_to_nearest_ceramic_atom": {"Cu–O": {"least_angstrom": 2.95, "mean_angstrom": 3.46, "film_atoms": 9, "film_atoms_near_the_least": 3, "near_means_within_angstrom": 0.35}, "Cu–B": {"least_angstrom": 3.26, "mean_angstrom": 3.71, "film_atoms": 9, "film_atoms_near_the_least": 3, "near_means_within_angstrom": 0.35}, "Zn–O": {"least_angstrom": 2.66, "mean_angstrom": 3.04, "film_atoms": 9, "film_atoms_near_the_least": 5, "near_means_within_angstrom": 0.35}, "Zn–B": {"least_angstrom": 3.19, "mean_angstrom": 3.49, "film_atoms": 9, "film_atoms_near_the_least": 6, "near_means_within_angstrom": 0.35}}, "in_the_top_angstrom_of_a_cell_of_the_bare_face": "4 O and 3 B", "area_angstrom2": 117.2, "film_principal_strains": [0.0657, 0.0229], "angle_as_laid_between_film_shortest_in_plane_bond_and_face_shortest_repeat_degrees": 22.7, "k_mesh": [3, 2, 1], "electron_barrier_with_HSE06_edges_eV": 3.0, "ceramic_HSE06_gap_on_its_mesh_eV": 8.53, "barrier_range_over_the_middle_atoms_eV": 0.32, "barrier_definition": "The bulk's HSE06 conduction edge, lined up on the electrostatic potential at the slab's middle atoms, less the slab's r²SCAN+rVV10 Fermi level. The range is the span of those atoms' line-ups. That span is between single sites of a thin, relaxed slab, and isn't the mean's error. In 173 test designs the innermost atoms alone moved the mean by at most about 0.25 eV.", "bulk_HSE06_and_r2SCAN_edges_seconds_on_16_CPUs": 144, "crystals": ["B₂O₃ is indexed in P3121, with a = 4.324 Å, c = 8.221 Å, as DFT relaxed it. It started from the Crystallography Open Database's entry 1510796, which PET-MAD relaxed first.", "CuZn is indexed in Pm-3m, with a = 2.906 Å, as DFT relaxed it. It started from the Crystallography Open Database's entry 9008814, which PET-MAD relaxed first."], "structure_relaxed_by_PET_MAD": {"cell_angstrom": [[2.162, 9.034, 0.0], [-12.971, 0.0, 0.0], [0.0, 0.0, 28.783]], "elements": ["O", "O", "O", "B", "B", "B", "O", "O", "O", "O", "O", "O", "B", "B", "B", "O", "O", "O", "B", "B", "B", "O", "O", "O", "B", "B", "B", "O", "O", "O", "B", "B", "B", "O", "O", "O", "O", "O", "O", "B", "B", "B", "O", "O", "O", "O", "O", "O", "B", "B", "B", "O", "O", "O", "O", "O", "O", "B", "B", "B", "O", "O", "O", "B", "B", "B", "O", "O", "O", "B", "B", "B", "O", "O", "O", "B", "B", "B", "O", "O", "O", "O", "O", "O", "B", "B", "B", "O", "O", "O", "O", "O", "O", "B", "B", "B", "O", "O", "O", "O", "O", "O", "B", "B", "B", "O", "O", "O", "B", "B", "B", "O", "O", "O", "B", "B", "B", "O", "O", "O", "B", "B", "B", "O", "O", "O", "O", "O", "O", "B", "B", "B", "O", "O", "O", "Zn", "Zn", "Zn", "Zn", "Zn", "Zn", "Zn", "Zn", "Zn", "Cu", "Cu", "Cu", "Cu", "Cu", "Cu", "Cu", "Cu", "Cu", "Zn", "Zn", "Zn", "Zn", "Zn", "Zn", "Zn", "Zn", "Zn", "Cu", "Cu", "Cu", "Cu", "Cu", "Cu", "Cu", "Cu", "Cu", "Zn", "Zn", "Zn", "Zn", "Zn", "Zn", "Zn", "Zn", "Zn", "Cu", "Cu", "Cu", "Cu", "Cu", "Cu", "Cu", "Cu", "Cu", "Zn", "Zn", "Zn", "Zn", "Zn", "Zn", "Zn", "Zn", "Zn", "Cu", "Cu", "Cu", "Cu", "Cu", "Cu", "Cu", "Cu", "Cu"], "positions_angstrom": [[-6.876, 1.654, 5.5], [-2.552, 1.654, 5.5], [-11.2, 1.654, 5.5], [-6.295, 0.506, 5.929], [-1.971, 0.506, 5.929], [-10.619, 0.506, 5.929], [-9.105, 8.329, 5.776], [-4.781, 8.329, 5.776], [-0.458, 8.329, 5.776], [-8.33, 3.383, 6.043], [-4.006, 3.383, 6.043], [0.318, 3.383, 6.043], [-7.436, 2.461, 6.46], [-3.112, 2.461, 6.46], [-11.76, 2.461, 6.46], [-5.858, 4.724, 6.381], [-1.534, 4.724, 6.381], [-10.182, 4.724, 6.381], [-8.817, 4.572, 6.436], [-4.493, 4.572, 6.436], [-0.169, 4.572, 6.436], [-5.186, 0.568, 6.755], [-0.862, 0.568, 6.755], [-9.51, 0.568, 6.755], [-6.646, 5.764, 6.763], [-2.322, 5.764, 6.763], [-10.969, 5.764, 6.763], [-8.018, 5.652, 6.752], [-3.695, 5.652, 6.752], [0.629, 5.652, 6.752], [-9.37, 7.736, 6.985], [-5.046, 7.736, 6.985], [-0.722, 7.736, 6.985], [-6.144, 6.954, 7.182], [-1.82, 6.954, 7.182], [-10.468, 6.954, 7.182], [-7.13, 2.213, 7.79], [-2.806, 2.213, 7.79], [-11.453, 2.213, 7.79], [-5.494, 0.044, 7.98], [-1.17, 0.044, 7.98], [-9.818, 0.044, 7.98], [-8.699, 8.184, 8.108], [-4.375, 8.184, 8.108], [-0.051, 8.184, 8.108], [-8.79, 3.432, 8.932], [-4.467, 3.432, 8.932], [-0.143, 3.432, 8.932], [-7.719, 2.578, 8.971], [-3.395, 2.578, 8.971], [-12.043, 2.578, 8.971], [-4.79, 0.453, 9.068], [-0.466, 0.453, 9.068], [-9.113, 0.453, 9.068], [-6.159, 4.891, 9.532], [-1.835, 4.891, 9.532], [-10.483, 4.891, 9.532], [-9.447, 4.095, 9.93], [-5.123, 4.095, 9.93], [-0.8, 4.095, 9.93], [-8.012, 6.233, 9.938], [-3.688, 6.233, 9.938], [0.635, 6.233, 9.938], [-6.65, 6.078, 9.995], [-2.326, 6.078, 9.995], [-10.973, 6.078, 9.995], [-7.139, 2.162, 10.154], [-2.815, 2.162, 10.154], [-11.463, 2.162, 10.154], [-8.81, 7.298, 10.256], [-4.488, 7.301, 10.248], [-0.163, 7.297, 10.259], [-10.173, 7.137, 10.345], [-5.85, 7.141, 10.334], [-1.525, 7.133, 10.353], [-5.088, 0.189, 10.381], [-0.763, 0.188, 10.382], [-9.409, 0.189, 10.382], [-8.303, 8.457, 10.792], [-3.98, 8.455, 10.791], [0.344, 8.455, 10.795], [-9.099, 3.894, 11.245], [-4.786, 3.876, 11.248], [-0.475, 3.882, 11.255], [-7.69, 1.712, 11.326], [-3.365, 1.703, 11.321], [-12.008, 1.698, 11.321], [-8.739, 0.84, 11.391], [-4.417, 0.838, 11.388], [-0.094, 0.838, 11.388], [-6.501, 5.209, 12.234], [-2.207, 5.171, 12.289], [-10.827, 5.189, 12.269], [-5.479, 4.287, 12.324], [-1.17, 4.26, 12.344], [-9.779, 4.294, 12.333], [-7.113, 2.093, 12.531], [-2.774, 2.072, 12.522], [-11.406, 2.054, 12.519], [-8.268, 6.421, 13.197], [-3.971, 6.352, 13.302], [0.368, 6.352, 13.284], [-7.144, 5.676, 13.354], [-2.85, 5.598, 13.424], [-11.507, 5.563, 13.4], [-10.148, 7.696, 13.646], [-5.838, 7.694, 13.614], [-1.506, 7.665, 13.637], [-8.774, 7.608, 13.61], [-4.462, 7.572, 13.626], [-0.13, 7.558, 13.647], [-9.434, 3.739, 13.548], [-5.176, 3.736, 13.551], [-0.849, 3.69, 13.56], [-6.623, 8.783, 13.909], [-2.31, 8.749, 13.9], [2.013, 8.768, 13.932], [-7.988, 8.665, 13.957], [-3.671, 8.629, 13.935], [0.652, 8.622, 13.982], [-7.427, 1.87, 13.842], [-3.086, 1.81, 13.825], [-11.686, 1.79, 13.832], [-8.273, 0.932, 14.329], [-3.984, 0.916, 14.282], [-12.632, 0.94, 14.308], [-6.851, 5.085, 14.577], [-2.544, 4.974, 14.633], [-11.241, 4.892, 14.583], [-6.253, 3.853, 14.389], [-1.91, 3.756, 14.42], [-10.518, 3.727, 14.385], [-6.9, 2.725, 14.821], [-2.53, 2.606, 14.835], [-11.047, 2.544, 14.811], [-6.687, 6.292, 17.201], [-2.641, 5.359, 17.163], [-11.518, 4.387, 17.253], [-7.432, 3.183, 17.191], [-3.311, 2.249, 17.163], [-12.293, 1.195, 17.236], [-8.198, 0.269, 17.214], [-1.931, 8.238, 17.222], [-10.759, 7.24, 17.228], [-8.403, 8.236, 17.346], [-4.34, 7.336, 17.337], [-0.222, 6.345, 17.371], [-9.063, 5.247, 17.393], [-4.995, 4.272, 17.416], [-0.888, 3.344, 17.427], [-9.871, 2.313, 17.385], [-5.732, 1.178, 17.409], [-1.695, 0.112, 17.373], [-8.719, 6.768, 19.294], [-4.663, 5.798, 19.283], [-0.558, 4.807, 19.306], [-9.469, 3.764, 19.298], [-5.375, 2.748, 19.279], [-1.307, 1.738, 19.24], [-10.199, 0.749, 19.256], [-3.931, 8.758, 19.313], [0.132, 7.772, 19.334], [-6.343, 7.794, 19.251], [-2.26, 6.758, 19.264], [-11.124, 5.798, 19.284], [-7.05, 4.741, 19.183], [-2.959, 3.781, 19.163], [-11.87, 2.76, 19.182], [-7.778, 1.742, 19.235], [-3.696, 0.756, 19.201], [-10.434, 8.754, 19.263], [-6.677, 6.267, 21.228], [-2.593, 5.263, 21.228], [-11.481, 4.259, 21.228], [-7.397, 3.256, 21.228], [-3.314, 2.252, 21.228], [-12.202, 1.248, 21.228], [-8.118, 0.244, 21.228], [-1.872, 8.274, 21.228], [-10.76, 7.271, 21.228], [-8.358, 8.274, 21.228], [-4.275, 7.271, 21.228], [-0.191, 6.267, 21.228], [-9.079, 5.263, 21.228], [-4.995, 4.259, 21.228], [-0.912, 3.256, 21.228], [-9.8, 2.252, 21.228], [-5.716, 1.248, 21.228], [-1.632, 0.244, 21.228], [-8.719, 6.769, 23.283], [-4.635, 5.765, 23.283], [-0.551, 4.761, 23.283], [-9.439, 3.757, 23.283], [-5.356, 2.754, 23.283], [-1.272, 1.75, 23.283], [-10.16, 0.746, 23.283], [-3.914, 8.776, 23.283], [0.169, 7.773, 23.283], [-6.316, 7.773, 23.283], [-2.233, 6.769, 23.283], [-11.121, 5.765, 23.283], [-7.037, 4.761, 23.283], [-2.954, 3.758, 23.283], [-11.841, 2.754, 23.283], [-7.758, 1.75, 23.283], [-3.674, 0.746, 23.283], [-10.4, 8.776, 23.283]]}, "structure_relaxed_by_DFT": {"cell_angstrom": [[2.162, 9.034, 0.0], [-12.971, 0.0, 0.0], [0.0, 0.0, 28.783]], "elements": ["O", "O", "O", "B", "B", "B", "O", "O", "O", "O", "O", "O", "B", "B", "B", "O", "O", "O", "B", "B", "B", "O", "O", "O", "B", "B", "B", "O", "O", "O", "B", "B", "B", "O", "O", "O", "O", "O", "O", "B", "B", "B", "O", "O", "O", "O", "O", "O", "B", "B", "B", "O", "O", "O", "O", "O", "O", "B", "B", "B", "O", "O", "O", "B", "B", "B", "O", "O", "O", "B", "B", "B", "O", "O", "O", "B", "B", "B", "O", "O", "O", "O", "O", "O", "B", "B", "B", "O", "O", "O", "O", "O", "O", "B", "B", "B", "O", "O", "O", "O", "O", "O", "B", "B", "B", "O", "O", "O", "B", "B", "B", "O", "O", "O", "B", "B", "B", "O", "O", "O", "B", "B", "B", "O", "O", "O", "O", "O", "O", "B", "B", "B", "O", "O", "O", "Zn", "Zn", "Zn", "Zn", "Zn", "Zn", "Zn", "Zn", "Zn", "Cu", "Cu", "Cu", "Cu", "Cu", "Cu", "Cu", "Cu", "Cu", "Zn", "Zn", "Zn", "Zn", "Zn", "Zn", "Zn", "Zn", "Zn", "Cu", "Cu", "Cu", "Cu", "Cu", "Cu", "Cu", "Cu", "Cu", "Zn", "Zn", "Zn", "Zn", "Zn", "Zn", "Zn", "Zn", "Zn", "Cu", "Cu", "Cu", "Cu", "Cu", "Cu", "Cu", "Cu", "Cu", "Zn", "Zn", "Zn", "Zn", "Zn", "Zn", "Zn", "Zn", "Zn", "Cu", "Cu", "Cu", "Cu", "Cu", "Cu", "Cu", "Cu", "Cu"], "positions_angstrom": [[-6.876, 1.654, 5.5], [-2.552, 1.654, 5.5], [-11.2, 1.654, 5.5], [-6.295, 0.506, 5.929], [-1.971, 0.506, 5.929], [-10.619, 0.506, 5.929], [-9.105, 8.329, 5.776], [-4.781, 8.329, 5.776], [-0.458, 8.329, 5.776], [-8.33, 3.383, 6.043], [-4.006, 3.383, 6.043], [0.318, 3.383, 6.043], [-7.436, 2.461, 6.46], [-3.112, 2.461, 6.46], [-11.76, 2.461, 6.46], [-5.858, 4.724, 6.381], [-1.534, 4.724, 6.381], [-10.182, 4.724, 6.381], [-8.817, 4.572, 6.436], [-4.493, 4.572, 6.436], [-0.169, 4.572, 6.436], [-5.186, 0.568, 6.755], [-0.862, 0.568, 6.755], [-9.51, 0.568, 6.755], [-6.646, 5.764, 6.763], [-2.322, 5.764, 6.763], [-10.969, 5.764, 6.763], [-8.018, 5.652, 6.752], [-3.695, 5.652, 6.752], [0.629, 5.652, 6.752], [-9.37, 7.736, 6.985], [-5.046, 7.736, 6.985], [-0.722, 7.736, 6.985], [-6.144, 6.954, 7.182], [-1.82, 6.954, 7.182], [-10.468, 6.954, 7.182], [-7.13, 2.213, 7.79], [-2.806, 2.213, 7.79], [-11.453, 2.213, 7.79], [-5.494, 0.044, 7.98], [-1.17, 0.044, 7.98], [-9.818, 0.044, 7.98], [-8.699, 8.184, 8.108], [-4.375, 8.184, 8.108], [-0.051, 8.184, 8.108], [-8.79, 3.432, 8.932], [-4.467, 3.432, 8.932], [-0.143, 3.432, 8.932], [-7.719, 2.578, 8.971], [-3.395, 2.578, 8.971], [-12.043, 2.578, 8.971], [-4.79, 0.453, 9.068], [-0.466, 0.453, 9.068], [-9.113, 0.453, 9.068], [-6.159, 4.891, 9.532], [-1.835, 4.891, 9.532], [-10.483, 4.891, 9.532], [-9.447, 4.095, 9.93], [-5.123, 4.095, 9.93], [-0.8, 4.095, 9.93], [-8.012, 6.233, 9.938], [-3.688, 6.233, 9.938], [0.635, 6.233, 9.938], [-6.65, 6.078, 9.995], [-2.326, 6.078, 9.995], [-10.973, 6.078, 9.995], [-7.139, 2.162, 10.154], [-2.815, 2.162, 10.154], [-11.463, 2.162, 10.154], [-8.81, 7.298, 10.268], [-4.486, 7.299, 10.264], [-0.162, 7.297, 10.27], [-10.175, 7.148, 10.318], [-5.851, 7.15, 10.313], [-1.527, 7.146, 10.322], [-5.092, 0.2, 10.391], [-0.768, 0.199, 10.392], [-9.415, 0.2, 10.392], [-8.306, 8.46, 10.786], [-3.983, 8.46, 10.786], [0.34, 8.459, 10.787], [-9.098, 3.882, 11.235], [-4.782, 3.875, 11.237], [-0.465, 3.876, 11.241], [-7.697, 1.734, 11.336], [-3.371, 1.728, 11.333], [-12.017, 1.725, 11.333], [-8.752, 0.862, 11.386], [-4.428, 0.86, 11.384], [-0.104, 0.859, 11.385], [-6.503, 5.207, 12.205], [-2.192, 5.191, 12.229], [-10.828, 5.194, 12.217], [-5.472, 4.298, 12.327], [-1.157, 4.284, 12.337], [-9.784, 4.3, 12.329], [-7.106, 2.112, 12.514], [-2.773, 2.102, 12.508], [-11.413, 2.091, 12.506], [-8.284, 6.416, 13.162], [-3.975, 6.387, 13.194], [0.357, 6.384, 13.189], [-7.174, 5.649, 13.332], [-2.865, 5.62, 13.36], [-11.516, 5.599, 13.349], [-10.17, 7.706, 13.581], [-5.852, 7.709, 13.56], [-1.524, 7.692, 13.577], [-8.796, 7.602, 13.576], [-4.479, 7.589, 13.571], [-0.149, 7.581, 13.586], [-9.448, 3.76, 13.542], [-5.157, 3.758, 13.546], [-0.838, 3.737, 13.553], [-6.645, 8.793, 13.876], [-2.326, 8.777, 13.867], [2.0, 8.784, 13.887], [-8.011, 8.664, 13.912], [-3.69, 8.648, 13.89], [0.635, 8.644, 13.919], [-7.418, 1.868, 13.837], [-3.088, 1.842, 13.826], [-11.707, 1.828, 13.829], [-8.309, 0.951, 14.267], [-4.002, 0.944, 14.239], [-12.643, 0.952, 14.257], [-6.903, 5.042, 14.531], [-2.59, 4.998, 14.557], [-11.254, 4.954, 14.53], [-6.241, 3.837, 14.394], [-1.916, 3.797, 14.41], [-10.537, 3.78, 14.388], [-6.857, 2.683, 14.802], [-2.524, 2.634, 14.806], [-11.096, 2.6, 14.79], [-6.706, 6.317, 17.241], [-2.619, 5.355, 17.268], [-11.515, 4.364, 17.365], [-7.439, 3.249, 17.332], [-3.353, 2.274, 17.32], [-12.296, 1.18, 17.35], [-8.195, 0.201, 17.318], [-1.944, 8.206, 17.285], [-10.784, 7.261, 17.273], [-8.424, 8.22, 17.384], [-4.338, 7.295, 17.386], [-0.221, 6.326, 17.397], [-9.094, 5.282, 17.41], [-5.014, 4.328, 17.456], [-0.903, 3.351, 17.48], [-9.851, 2.298, 17.45], [-5.75, 1.166, 17.447], [-1.721, 0.117, 17.414], [-8.731, 6.768, 19.333], [-4.643, 5.803, 19.339], [-0.545, 4.816, 19.348], [-9.454, 3.783, 19.334], [-5.382, 2.753, 19.303], [-1.319, 1.728, 19.277], [-10.205, 0.723, 19.294], [-3.955, 8.747, 19.346], [0.129, 7.758, 19.362], [-6.356, 7.758, 19.33], [-2.259, 6.769, 19.332], [-11.119, 5.816, 19.331], [-7.032, 4.797, 19.267], [-2.953, 3.798, 19.264], [-11.868, 2.75, 19.267], [-7.786, 1.729, 19.279], [-3.714, 0.721, 19.267], [-10.443, 8.738, 19.331], [-6.688, 6.267, 21.251], [-2.604, 5.264, 21.251], [-11.492, 4.26, 21.251], [-7.408, 3.256, 21.251], [-3.325, 2.252, 21.251], [-12.213, 1.248, 21.251], [-8.129, 0.245, 21.251], [-1.884, 8.275, 21.251], [-10.772, 7.271, 21.251], [-8.369, 8.275, 21.251], [-4.286, 7.271, 21.251], [-0.202, 6.268, 21.251], [-9.09, 5.264, 21.251], [-5.006, 4.26, 21.251], [-0.923, 3.256, 21.251], [-9.811, 2.252, 21.251], [-5.727, 1.248, 21.251], [-1.643, 0.245, 21.251], [-8.73, 6.769, 23.306], [-4.646, 5.766, 23.306], [-0.562, 4.762, 23.306], [-9.45, 3.758, 23.306], [-5.367, 2.754, 23.306], [-1.283, 1.75, 23.306], [-10.171, 0.747, 23.306], [-3.925, 8.777, 23.306], [0.158, 7.773, 23.306], [-6.328, 7.773, 23.306], [-2.244, 6.769, 23.306], [-11.132, 5.766, 23.306], [-7.048, 4.762, 23.306], [-2.965, 3.758, 23.306], [-11.852, 2.754, 23.306], [-7.769, 1.75, 23.306], [-3.685, 0.747, 23.306], [-10.411, 8.777, 23.306]]}, "run_times": ["search of a film's placings with PET-MAD (207 atoms): 131 s on 16 vCPUs (AMD EPYC).", "r²SCAN+rVV10 relaxation of a slab, 5 runs (72 to 207 atoms): 94 to 596 s each on 16 vCPUs (AMD EPYC, Intel Xeon).", "r²SCAN+rVV10 levels of a slab (207 atoms): 132 s on 16 vCPUs (AMD EPYC)."]}